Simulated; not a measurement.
{"formula": "CsHgScBr6", "space_group": "P312", "property": "effective masses", "method": {"name": "r²SCAN+rVV10 without spin–orbit coupling or phonons, as the bare bands' conductivity masses, averaged over each edge's carriers at 300 K", "program": "The DFT code and BoltzTraP2 26.3.1", "known_error": "We have no test on bands as narrow as its holes', whose masses depend strongly on the functional, and whose real carriers often hop as small polarons, while in our tests the electrons' masses of 12 semiconductors were 8% off HSE06's."}, "notes": ["A carrier's mass is the harmonic mean over directions.", "The distance to the next band is the least at one k-point, among the states within 0.1 eV of the edge.", "Spin–orbit coupling on its heavy atoms can change the masses markedly.", "Coordinates of k are in the reciprocal axes of the conventional cell.", "The remaining notes are on the crystal's structure and ground state.", "The gap of a halide in r²SCAN+rVV10 is typically 25 to 35% too narrow, by our tests."], "caution": "Some of these results are doubtful; see the notes after them.", "values": {"electron_mass_mₑ": 1.1, "electron_masses_by_direction_mₑ": {"in the ab plane": 0.79, "along c": 3.6}, "electron_density_of_states_mass_mₑ": 1.1, "effective_density_of_conduction_states_at_300_K_per_cm3": 2.9e+19, "conduction_bottom_at": "Γ", "distance_to_the_next_conduction_band_eV": 0.96, "hole_mass_mₑ": 5.9, "hole_masses_by_direction_mₑ": {"in the ab plane": 4.3, "along c": 19}, "hole_density_of_states_mass_mₑ": 11, "effective_density_of_valence_states_at_300_K_per_cm3": 9.1e+20, "valence_top_at": "Γ", "distance_to_the_next_valence_band_eV": 0.0}, "structure": {"cell": {"a": 7.048, "c": 8.013}, "sites": [["Cs", "1a", 0, 0, 0], ["Hg", "1d", "1/3", "2/3", 0.5], ["Sc", "1f", "2/3", "1/3", 0.5], ["Br", "6l", 0.377, 0.0168, 0.304]], "relaxed_in": "r²SCAN+rVV10", "starting_structure": "a calculated one from the Alexandria database"}, "ground_state": {"method": "r²SCAN+rVV10", "program": "dft", "energy_above_hull_meV_per_atom": 71, "magnetic_order": "none"}, "notes_on_the_results": {"notes": ["With spin–orbit coupling the valence top is at a point near k = (0, 0, 0.17), so the holes' masses may differ from these."]}, "run_times": {"this_property": ["r²SCAN+rVV10 single point with band energies, 2 runs (9 atoms, 48 k-points): 10 s (bands at 1 k-point) and 17 s (bands at 27 k-points) on 4 vCPUs (Intel Xeon).", "r²SCAN+rVV10 single point with band energies, 4 runs (9 atoms, 48 k-points): from 8 s (bands at 123 k-points) to 27 s (bands at 320 k-points) on 16 vCPUs, summing to 57 s.", "BoltzTraP2, band interpolation and Boltzmann transport (9 atoms, 4 bands, 268 irreducible k-points): 3 s on 4 vCPUs (AMD EPYC).", "Together these used 17 vCPU-minutes."]}}